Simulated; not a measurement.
{"fragment": "Mo(NH)(CO)2", "formula": "MoC2HNO2", "face": "β-Mo₂N(001)", "about": "Part of a network of reactions for the thermal atomic layer deposition of Mo2N on itself. The slab was cut from the crystal at rev-vdW-DF2's lattice (a = 4.244, c = 7.987 Å), and is 10.3 Å thick, with its lowest 67% of atoms held and Mo and N outermost. In rev-vdW-DF2 it had the lowest surface energy of 12 endings with the film's own formula, of 8 low-index faces that aren't polar, each in its smallest cell. In rev-vdW-DF2's tests of this slab with Cl, CO and an adatom, a finer k-mesh than the energies' moved an energy of adsorption by up to 0.03 eV (1.3%), a wider cell (where the site was the same) by 0.01 eV (0.4%), and more held layers by 0.01 eV (0.6%), where the percentages are of those energies' mean size. In rev-vdW-DF2 3.5% of the bulk crystal's phonon modes are imaginary, down to 125i cm⁻¹, so it may distort, though this slab didn't. By that functional's static energies this ending would take up more N wherever the film is stable, so a lone fragment here binds to a face that would probably be partly covered. Vibrations are taken on a rigid slab, so by the reduced mass the stretch of a bond to one of its N, other than H's, can be a quarter or more too low. The film is taken to be this form of the crystal, though it may grow in another, or be amorphous.", "method": "Plane-wave PAW DFT. rev-vdW-DF2 made the structures and vibrations, from starts that learned potentials proposed, and r²SCAN+rVV10, optB88-vdW and RPBE are single points on those structures. optB88-vdW is close kin to rev-vdW-DF2, so their agreement shows little, and RPBE has no dispersion, so it binds large fragments too weakly. A star marks what is adsorbed. Each fragment is alone in its cell on a clean face, where a film that grows is crowded and rough. Energies are electronic, with no zero-point energy unless they say so. The slab is Mo72N36, with its lowest 72 atoms held, in a cell of 1.08 nm² by 27.5 Å, with a dipole correction. Its k-mesh is 2×2 shifted for structures and 3×3 shifted for energies, which are extrapolated from a Gaussian smearing of 0.2 eV. Each energy had a search for lower electronic states. rev-vdW-DF2's also tested for a magnet, and the other methods have spin only where it found one. Free molecules and solids were relaxed in rev-vdW-DF2 too, in cells and meshes of their own, and each method has one cutoff for them and the slab. Atoms count as bonded within 1.22 times the sum of their covalent radii plus 0.1 Å, and hollows of different stacking aren't told apart. Wavenumbers are with the slab held still, so by the reduced mass the stretch of a bond to one of its atoms is too low, by up to about half where that atom is much the lighter.", "search": "The learned potential PET-MAD relaxed 112 starts, which were made by docking it at random sites. It then tried 96 changes to the lowest. Another learned potential relaxed 144 more starts. DFT relaxed 5 of the proposed structures.", "known_errors": ["Against 9 binding energies of H, O and small molecules on Ru, Rh and Ir, derived from measurements, the mean absolute error was 0.33 eV (29% of the mean size) in rev-vdW-DF2, 0.49 (43%) in r²SCAN+rVV10, 0.33 (29%) in optB88-vdW and 0.29 (25%) in RPBE. In rev-vdW-DF2, all of them were too strong. RPBE's error is mostly that of NH₃ and two alkanes, which it binds too weakly or not at all. In rev-vdW-DF2, 7 differences between them of over 0.2 eV (0.61 on average) were 25% off, and 100% had the right sign. So rev-vdW-DF2 missed our pass mark (0.2 eV and 25%, with differences under 50% off and 85% right in sign). Trends between faces are barely tested. No measured case had a halogen, a precursor or a large ligand, or was on Mo or a compound.", "In all 26 whole reactions that were checked against tabulated enthalpies (of metal halides, carbonyls and RuO₄), all four methods put the way from the gaseous precursor to the film too far uphill, by a mean 1.6 to 1.9 eV a molecule (47% to 57% of the mean size). Their spread doesn't show this error, and how it's shared among the steps is unknown.", "A random 75 early fragments were searched again, about three times as hard and from another seed. In rev-vdW-DF2 that found a state over 0.1 eV lower (3% of a mean formation energy) in 6 of them, by at most 0.8 eV. The larger ones among them had had about 50 to 65 starts on PET-MAD, where later ones have 112."], "first_starts_that_became_something_else_on_PET-MAD": {"Mo(NH)(CO)* + CO*": 3, "MoN(CO)2* + H*": 1, "Mo(NHCO)(CO)*": 1}, "formation_energy_eV": {"reaction": "Mo(solid) + 2 CH4(g) + 2 H2O(g) + NH3(g) → Mo(NH)(CO)2* + 7 H2(g)", "rev-vdW-DF2": 2.12, "r²SCAN+rVV10": 2.36, "optB88-vdW": 1.85, "RPBE": 3.79, "range": "1.94 eV, 77% of their mean size (0.51 eV without RPBE)", "signs": "agree"}, "in_rev-vdW-DF2": {"bonded": "Mo to 4 Mo and 1 N; C to 1 Mo (×2); O to 1 Mo; N to 2 Mo", "bonds_to_the_slab_Å": {"Mo1–N(s)": [2.04], "Mo1–Mo(s)": [2.6, 2.76, 2.9, 3.25], "C2–Mo(s)": [2.16], "O3–Mo(s)": [2.18], "C4–Mo(s)": [1.97], "N6–Mo(s)": [2.16, 2.17]}, "own_bonds_Å": {"Mo1–C2": 1.99, "C2–O3": 1.27, "Mo1–C4": 2.22, "Mo1–O5": 2.33, "C4–O5": 1.22, "Mo1–N6": 2.06, "N6–H7": 1.03}, "bader_charge_e": -1.36, "bader_charges_e": {"Mo1": 1.32, "C2": 0.17, "O3": -1.15, "C4": 0.33, "O5": -1.13, "N6": -1.26, "H7": 0.36}, "work_function_eV": {"clean": 4.15, "with_it": 4.37}, "d_band_centre_of_the_bonded_atoms_when_clean_eV": -0.31, "largest_move_of_a_slab_atom_Å": 0.37, "wavenumbers_cm-1": "63 121 134 165 197 236 269 298 370 399 407 416 419 491 550 555 699 747 1358 1580 3346", "poses_and_their_eV_above_it_on_the_structures_mesh": [["Mo to 4 Mo and 1 N; C to 1 Mo (×2); O to 1 Mo; N to 2 Mo", 0.0], ["Mo to 4 Mo and 1 N; C to 2 Mo; O to 1 Mo; N to 2 Mo", 0.13], ["Mo to 4 Mo and 1 N; C to 2 Mo; O to 2 Mo; C to 1 Mo; O to 1 Mo; N to 2 Mo", 0.16], ["Mo to 4 Mo and 1 N; C to 1 Mo; O to 1 Mo; C to 2 Mo; O to 2 Mo; N to 2 Mo", 0.16]], "structure_Å": "Mo1 0.00 0.00 1.59; C2 -1.86 0.70 1.53; O3 -3.10 0.76 1.76; C4 1.77 1.30 1.91; O5 1.43 1.11 3.06; N6 0.52 -1.98 1.35; H7 0.60 -2.71 2.06; Mo(s) 1.90 -1.81 -0.32; Mo(s) -1.07 1.31 -0.38; N(s) 0.49 -0.23 -0.37; Mo(s) -0.99 -1.86 -0.19; Mo(s) 1.98 1.35 -0.05; Mo(s) -3.93 1.20 -0.21"}, "run_times": ["a search for a fragment's poses with the learned potential PET-MAD (115 atoms): 1,325 s on 16 vCPUs (Intel Xeon).", "relaxations with a learned potential, and not DFT (115 atoms): 34 s on one shared H100.", "rev-vdW-DF2 relaxation of a slab, 6 runs (108 to 115 atoms): 56 to 568 s each on 16 vCPUs (AMD EPYC, Intel Xeon).", "rev-vdW-DF2 single point on a slab, with a search for lower electronic states, 3 runs (108 to 115 atoms): 31 to 1,487 s each on 16 vCPUs (AMD EPYC, Intel Xeon).", "r²SCAN+rVV10 single point on a slab, with a search for lower electronic states, 2 runs (108 to 115 atoms): 227 to 416 s each on 16 vCPUs (AMD EPYC, Intel Xeon).", "optB88-vdW single point on a slab, with a search for lower electronic states, 2 runs (108 to 115 atoms): 68 to 95 s each on 16 vCPUs (AMD EPYC, Intel Xeon).", "RPBE single point on a slab, with a search for lower electronic states, 2 runs (108 to 115 atoms): 122 to 182 s each on 16 vCPUs (Intel Xeon).", "rev-vdW-DF2 force constants of an adsorbate by finite differences in the DFT code, 2 runs (115 atoms): 544 to 1,419 s each on 16 vCPUs (AMD EPYC, Intel Xeon)."]}